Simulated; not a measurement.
{"molecule": "BH3(thf)", "what": "The cross section and rate for the ionisation of trihydrido(tetrahydrofuran)boron by electrons, with its polarisability, in the gas", "formula": "C4H11BO", "ligands": {"thf": "tetrahydrofuran"}, "about": "Each species is calculated as one molecule in vacuum, in its lowest form found. Molecules are chosen to fill series, and some have never been made.", "series": ["The ions of MH3(thf), in the gas", "The ions of B(thf)X3, in the gas", "The ions of BH3L (L neutral), in the gas"], "method": {"structure": "The lowest form found of the neutral, a singlet, from starts that the learned potential OrbMol-v2 proposed. It was relaxed in ωB97X-D3(BJ), in PySCF.", "cross_section": "The binary-encounter-Bethe (BEB) model of Kim and Rudd (Phys. Rev. A 50, 3954), a formula with no fitted constant, on the binding and kinetic energies of Hartree–Fock orbitals from PySCF 2.15.1. Those are in def2-TZVP. The level with the largest share (96%) of the orbital that ωB97X-D3(BJ)'s ion lacks is moved to ωB97M-V's vertical ionisation energy, as is any that lies above that, and the others keep Hartree–Fock's energies, which are often too deep. The rates depend strongly on those levels, so they're rougher than the peak. It's the total over all the ions that a collision gives, but leaves out excitation followed by autoionisation. Orbitals of like energies are listed together.", "on_G₀W₀'s_levels": "The same sum, on ωB97X-D3(BJ)'s orbitals in that basis, with their binding energies from PySCF's G₀W₀ (density-fitted, by analytic continuation), and with no level moved. Each estimates a band of the photoelectron spectrum, without spin–orbit coupling, though beyond about 20 eV a real band often breaks up into satellites. Levels that DFT puts deeper than 40 eV only keep DFT's energies, and are marked so. A level's make-up is Löwdin's, in the free atoms' orbitals.", "dipole_and_polarisability": "ωB97M-V without its VV10 term, in PySCF, with all electrons in x2c-TZVPPall and diffuse functions. The polarisability is the electronic part alone, from the dipole in small static fields."}, "checks_against_measurements": ["On 13 measured peak cross sections of main-group molecules (etchants, CO2 and halides of Si, Ga, Ge and Sn), BEB on Hartree–Fock's levels is off by a mean of 1.54 Å² (20.6%), and it misses the limits that were set beforehand (20% in values, 50% in their differences, and 85% of those with the right sign). Its mean signed error is -9.8%, and its largest is 3.71 Å². Its differences between related molecules are 38% off, and 10 of the 11 that are clearly not zero have the right sign. On those 13, BEB on G₀W₀'s levels is off by 22.7%, and misses the limits too. On 7 more (alcohols, oxides of nitrogen and C2H2), which are too few to judge, the two are off by 12.5% and 20.6%, or 16.1% and 19.5% with a rough value for SiMe4.", "The rates, and the cross sections away from the peak, aren't checked.", "On 240 measured photoelectron bands up to 20 eV, of 50 small closed-shell molecules with no metal (matched in order), G₀W₀ is off by a mean of 0.24 eV (1.6%) and at most 1.0 eV, which passes the limit of 3% that was set beforehand. On 58 measured first bands of closed shells, many with heavy atoms, G₀W₀ is off by a mean of 0.15 eV (1.3%) and at most 0.5 eV, which passes the limit of 3% that was set beforehand. Radicals' aren't checked.", "On 16 measured polarisabilities (of hydrides, halides, three metallocenes and OsO4), ωB97M-V is off by a mean of 0.31 Å³ (3.6%), which passes the limit of 6% that was set beforehand, as do its trends. It had no case like this one, so this counts as unchecked."], "vertical_ionisation_energy_eV": {"ωB97M-V": 10.22, "PBE0-D3(BJ)": 9.98, "r²SCAN-D4": 9.8, "B2GP-PLYP-D3(BJ)": 10.23, "CCSD(T)": 10.39}, "Hartree–Fock_orbitals_[binding_eV,kinetic_eV,electrons]": [[11.1, 23.1, 2, "moved to the ionisation energy"], [11.3, 20.8, 2], [13.3, 45.9, 2], [13.5, 30.5, 2], [14.0, 36.4, 2], [14.4, 35.1, 2], [14.4, 39.9, 2], [16.0, 35.3, 2], [16.9, 31.2, 4], [17.8, 38.4, 2], [19.6, 32.1, 2], [21.0, 36.7, 2], [22.8, 38.4, 2], [23.5, 41.5, 2], [28.0, 40.2, 2], [29.7, 39.7, 2], [39.3, 66.8, 2], [205.1, 296.7, 2], [306.9, 436.0, 8], [561.4, 794.4, 2]], "BEB_cross_section_Å²": {"12 eV": 0.353, "15 eV": 1.46, "20 eV": 4.26, "30 eV": 8.88, "50 eV": 12.9, "70 eV": 13.9, "100 eV": 13.7, "200 eV": 11.0, "500 eV": 6.48, "1000 eV": 3.94}, "its_peak": {"eV": 78, "Å²": 14.0}, "BEB_rate_coefficient_for_Maxwellian_electrons_m³_per_s": {"kT = 2 eV": {"value": 2.3e-16, "with_the_methods'_highest_and_lowest_ionisation_energies": [2.2e-16, 2.7e-16]}, "kT = 3 eV": {"value": 2.1e-15, "with_the_methods'_highest_and_lowest_ionisation_energies": [2e-15, 2.3e-15]}, "kT = 5 eV": {"value": 1.5e-14, "with_the_methods'_highest_and_lowest_ionisation_energies": [1.5e-14, 1.6e-14]}, "kT = 10 eV": {"value": 8.7e-14, "with_the_methods'_highest_and_lowest_ionisation_energies": [8.7e-14, 9e-14]}}, "on_G₀W₀'s_levels": {"G₀W₀_levels_[binding_eV,kinetic_eV,electrons,make-up]": [[10.6, 25.9, 2, "49% H 1s, 36% B 2p"], [10.8, 21.2, 2, "49% H 1s, 43% B 2p"], [12.1, 47.7, 2, "44% O 2p, 28% H 1s"], [12.9, 31.0, 2, "50% C 2p, 48% H 1s"], [13.3, 38.8, 4, "52% C 2p, 22% H 1s"], [13.6, 35.9, 2, "75% C 2p"], [15.1, 35.2, 2, "54% C 2p, 31% H 1s"], [15.7, 32.3, 4, "44% C 2p, 29% H 1s"], [16.6, 39.6, 2, "46% C 2p, 24% H 1s"], [18.0, 29.7, 2, "56% C 2p, 20% H 1s"], [19.0, 36.4, 2, "34% O 2p, 26% C 2p"], [20.6, 39.9, 2, "31% C 2p, 28% C 2s"], [21.1, 42.5, 2, "32% C 2s, 25% H 1s"], [24.8, 41.6, 2, "52% C 2s, 20% H 1s"], [25.9, 41.0, 2, "54% C 2s"], [33.6, 66.7, 2, "58% O 2s"], [184.7, 296.3, 2, "99% B 1s", "DFT's"], [281.0, 435.5, 8, "99% C 1s", "DFT's"], [525.0, 793.8, 2, "100% O 1s", "DFT's"]], "BEB_cross_section_Å²": {"12 eV": 0.349, "15 eV": 1.77, "20 eV": 5.06, "30 eV": 10.2, "50 eV": 14.4, "70 eV": 15.4, "100 eV": 15.0, "200 eV": 12.0, "500 eV": 7.03, "1000 eV": 4.27}, "its_peak": {"eV": 75, "Å²": 15.4}, "BEB_rate_coefficient_for_Maxwellian_electrons_m³_per_s": {"kT = 2 eV": 2.6e-16, "kT = 3 eV": 2.5e-15, "kT = 5 eV": 1.8e-14, "kT = 10 eV": 1e-13}, "agreement": "Its first level, at 10.55 eV, is 3% above ωB97M-V's vertical ionisation energy. Its peak is 11% above that on Hartree–Fock's levels, and its rate at kT = 3 eV is 17% above theirs."}, "in_ωB97M-V": {"dipole_moment_D": 5.51, "mean_polarisability_Å³": 10.4}, "atoms_in_ωB97X-D3(BJ)_Å": "B 0.000 0.000 0.000; H -0.033 1.118 0.465; H -0.313 -0.078 -1.168; H -0.499 -0.856 0.713; C 3.413 -1.814 -0.222; C 3.616 -0.933 1.037; C 2.249 -0.291 1.280; O 1.590 -0.365 -0.005; C 1.933 -1.653 -0.562; H 3.665 -2.869 -0.045; H 4.040 -1.456 -1.050; H 3.932 -1.518 1.912; H 4.382 -0.167 0.856; H 1.635 -0.852 2.003; H 2.270 0.767 1.566; H 1.296 -2.410 -0.075; H 1.696 -1.612 -1.631", "run_times": ["ωB97X-D3(BJ) relaxations of a neutral species, with its vibrations, and its single points in four functionals and with spin–orbit coupling, and its ions at that structure, its Hartree–Fock orbitals and its dipole in small fields, in PySCF (17 atoms): 380 s on 8 vCPUs (AMD EPYC).", "ωB97X-D3(BJ) single points of a neutral and its cation, with the neutral's Hartree–Fock orbitals and G0W0 levels, in PySCF (17 atoms): 62 s on 4 vCPUs (AMD EPYC)."]}